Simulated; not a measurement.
{"formula": "YMn2Ga5", "space_group": "I4/mmm", "property": "electric field gradients and quadrupole couplings", "method": {"name": "r²SCAN", "program": "dft", "known_error": "In our tests on 74 crystals, none a known magnet or with a U, 83 quadrupole couplings lay typically 10% from the measured ones, but small ones can be far off, and in four salts with nearly degenerate d orbitals Fe's Mössbauer splittings were mostly 1.6 to 3 times too large."}, "notes": ["The gradients are for atoms at rest. Vzz is the tensor's principal value of largest size. A coupling is the size of eQVzz/h, for the isotope's tabulated quadrupole moment Q (Stone, IAEA, INDC(NDS)-0833, 2021). A site's number counts its element's sites in the structure's order.", "The gradients are those of the magnetic state, whose order, uneven filling of the orbitals or slight distortion can give a site a gradient or an asymmetry that the structure's symmetry forbids. Where it makes a site's atoms differ, the largest is given. An NQR line leaves out the hyperfine field of that order, which would split it.", "The remaining notes are on the crystal's structure and ground state.", "r²SCAN can give a metal moments that are too large, or that the real one lacks, and can choose the wrong order."], "caution": "Some of these results are doubtful; see the notes after them.", "structure": {"cell": {"a": 4.089, "c": 15.967}, "sites": [["Y", "2a", 0, 0, 0], ["Mn", "4e", 0, 0, 0.2418], ["Ga", "2b", 0, 0, 0.5], ["Ga", "8g", 0, 0.5, 0.141]], "relaxed_in": "r²SCAN", "starting_structure": "a calculated one from the Alexandria database"}, "values": {"sites": {"Y": {"Vzz_1e21_V_per_m2": 2.58, "asymmetry": 0.0}, "Mn": {"Vzz_1e21_V_per_m2": 2.68, "asymmetry": 0.0, "isotope": "55Mn", "quadrupole_coupling_size_MHz": 21.4, "highest_NQR_line_MHz": 6.42}, "Ga1": {"Vzz_1e21_V_per_m2": 8.13, "asymmetry": 0.0, "Vzz_axis": "along c", "isotope": "69Ga", "quadrupole_coupling_size_MHz": 33.6, "highest_NQR_line_MHz": 16.8}, "Ga2": {"Vzz_1e21_V_per_m2": 5.0, "asymmetry": 0.45, "Vzz_axis": "at right angles to c", "isotope": "69Ga", "quadrupole_coupling_size_MHz": 20.7, "highest_NQR_line_MHz": 10.7}}}, "ground_state": {"method": "r²SCAN", "program": "dft", "energy_above_hull_meV_per_atom": 54, "magnetic_order": "antiferromagnetic"}, "notes_on_the_results": {"notes": ["By Löwdin's projections, Ga1's p orbital along the axis of Vzz holds 0.52 electrons, and the two across it 0.71 each on average; Ga2's p orbital along the axis of Vzz holds 0.69 electrons, and the two across it 0.81 each on average. These counts move charge from anions to cations, so they compare only between sites with like neighbours, and to about 0.03 electron. In our tests an imbalance of under 0.2 electron followed the gradient poorly.", "At Y and Mn, a coarser mesh of k-points may change the gradient by up to a quarter, or by 0.04 × 10²¹ V/m² where it is small."]}, "run_times": {"this_property": ["r²SCAN single point with electric field gradients, 2 runs (16 atoms, spin-polarised): 18 s (324 k-points) and 29 s (676 k-points) on 16 vCPUs (AMD EPYC).", "r²SCAN single point (16 atoms, 392 k-points, spin-polarised): 32 s on 16 vCPUs (AMD EPYC).", "Together these used 21 vCPU-minutes."]}}